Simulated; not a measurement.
{"material": "amorphous La₀.₇Si₀.₃O₁.₆₅ on monolayer MoS₂", "family": "amorphous insulators on monolayer channels", "design": {"channel": "MoS2", "host": "La", "guest": "Si", "share": 0.3, "nitrogen": 0}, "what": "one periodic stack of amorphous La₀.₇Si₀.₃O₁.₆₅ and monolayer MoS₂, with two interfaces", "formula": "La28Mo12H8O70S24Si12", "method": "A stack is periodic, with one perfect trigonal prismatic sheet of 12 formula units between the two faces of a film of the insulator. The film was melted and quenched alone by the learned potential PET-MAD, with every mass set to 25 u, and four hydrogens on each face, which extra anions balance (two H₂O in an oxide). Restraints kept it within 21 Å, the anions apart, and each hydrogen on an anion near its face. That potential, with D3's dispersion, laid the sheet on the film and set the stack's height. Then r²SCAN+rVV10 relaxed its atoms for up to about eight steps at Γ, and r²SCAN at one other k-point lined up the sheet and the film's middle by the potentials at their atoms. The insulator's edges are medians over 6 cells of the glass alone, which PET-MAD quenched and r²SCAN relaxed. They are from PBE0 with 1/ε∞ of exact exchange, in one snapshot of PET-MAD's zero-point and 300 K vibrations. The sheet is cut from the 2H crystal, as r²SCAN+rVV10 relaxes that. Its edges are the free sheet's in HSE06, each moved as spin–orbit coupling moves r²SCAN's. The code is our DFT code, but for the crystal, the spin–orbit shifts and the glass's ε∞, which are VASP's.", "check_against_measurements": {"summary": "This method failed its check, against 20 barriers for holes by photoemission on MoS₂ and WS₂ of one or more layers. A change of insulator was 1.31 eV off (root mean square), where 0.5 was allowed and predicting no change gives 1.28. The values were 1.0 eV off, and the worst, one each of TiO₂ and ZnO, 2.5 eV. Three changes of channel on silica were 0.95 eV off, against 0.57. Six conduction edges by internal photoemission were from 0.4 eV too low to 1.4 eV too high. These figures are from before hydrogen was tethered to the anions in the melt. The channel's gap, which the barrier for electrons subtracts, is unchecked, as are the density, the permittivity and the bonds.", "properties": {}}, "caveats": ["The barriers rest on the dipoles of the film's faces, which the potential and the assumed amount of hydrogen set, and the standard errors leave that out. The potential feels no long-range field, and nothing keeps a film unpolarised. So a stack's barriers are for the film's middle, between faces whose own can differ by 2 eV. An insulator that is grown on a sheet may meet it quite differently, and its screening of the sheet's gap isn't included.", "A stack has a gap if r²SCAN gives it over 0.3 eV at its one k-point. The others are averaged in, and the mean is unsound if they are the majority.", "By our own rule, a cell is partly crystallised if its cations' strongest Bragg peak is over half a perfect crystal's. Glassy ones have 0.15 to 0.4 of it, and some lie between.", "The hybrid's gaps of these glasses can miss those of real films by about 2 eV either way. Silica's is 9.9 eV against a measured 8.9 (Afanas'ev and Stesmans, 2000).", "The quick quench leaves defects in some films, such as molecules of water, or silicon with under four anions."], "this_stack": {"electron_barrier_ev": 3.857, "hole_barrier_ev": 0.088, "r2scan_gap_at_one_k_point_ev": 0.712}, "mean_of_all_stacks": {"electron_barrier_ev": 3.73, "hole_barrier_ev": 0.213, "percent_with_a_gap": 93.75}, "partly_crystallised": false, "strongest_bragg_peak_of_the_cations": 0.239, "closest_pair_across_without_hydrogen": {"atoms": "S–O", "angstrom": 3.15}, "hydrogens_on_no_anion": 0, "oxygens_with_two_or_more_hydrogens": 1, "silicons_with_under_four_anions": 0, "quench_ps": 14.7, "structure_from_learned_potential": {"lattice_angstrom": [[11.0, 0.0, 0.0], [-5.5, 9.526, 0.0], [0.0, 0.0, 25.735]], "sites_fractional": [["Mo", 0.1797, 0.6672, 0.0556], ["S", 0.8466, 0.3368, 0.9946], ["S", 0.846, 0.3321, 0.1151], ["Mo", 0.3449, 0.0012, 0.0542], ["S", 0.0124, 0.6666, 0.9974], ["S", 0.0134, 0.6688, 0.1162], ["Mo", 0.1776, 0.1661, 0.0526], ["S", 0.8468, 0.8342, 0.9935], ["S", 0.8445, 0.8356, 0.1148], ["Mo", 0.3454, 0.5022, 0.0526], ["S", 0.0105, 0.1675, 0.9927], ["S", 0.0119, 0.1668, 0.1133], ["Mo", 0.5123, 0.8349, 0.0539], ["S", 0.1781, 0.5025, 0.9932], ["S", 0.1804, 0.5, 0.1145], ["Mo", 0.5136, 0.3331, 0.0533], ["S", 0.1774, 0.9983, 0.9933], ["S", 0.1798, 0.0035, 0.1146], ["Mo", 0.6802, 0.6685, 0.0541], ["S", 0.3458, 0.3341, 0.9925], ["S", 0.3463, 0.3351, 0.1118], ["Mo", 0.8451, 0.0004, 0.0535], ["S", 0.5141, 0.6693, 0.9929], ["S", 0.5114, 0.6674, 0.1138], ["Mo", 0.6784, 0.1671, 0.054], ["S", 0.3426, 0.8335, 0.9949], ["S", 0.347, 0.8361, 0.1149], ["Mo", 0.8466, 0.5002, 0.0564], ["S", 0.511, 0.1657, 0.993], ["S", 0.5117, 0.1677, 0.1143], ["Mo", 0.0122, 0.8352, 0.0553], ["S", 0.6846, 0.5016, 0.9955], ["S", 0.6773, 0.5005, 0.1149], ["Mo", 0.0127, 0.3347, 0.0539], ["S", 0.6793, 0.0011, 0.9932], ["S", 0.6792, 0.0008, 0.1142], ["O", 0.7802, 0.1626, 0.7791], ["O", 0.8074, 0.9382, 0.8593], ["La", 0.0466, 0.93, 0.388], ["O", 0.9397, 0.9095, 0.4642], ["La", 0.6862, 0.4726, 0.3747], ["La", 0.3363, 0.3404, 0.8476], ["La", 0.6868, 0.9813, 0.7204], ["O", 0.6529, 0.2482, 0.3372], ["O", 0.3714, 0.8487, 0.4048], ["O", 0.8855, 0.2843, 0.5095], ["O", 0.9591, 0.5982, 0.3012], ["O", 0.8025, 0.3066, 0.6531], ["La", 0.0121, 0.9104, 0.8322], ["Si", 0.8363, 0.0157, 0.2941], ["O", 0.5532, 0.5869, 0.332], ["La", 0.9966, 0.9591, 0.6619], ["O", 0.9799, 0.0458, 0.7658], ["O", 0.7444, 0.8449, 0.2877], ["O", 0.7558, 0.4311, 0.7671], ["Si", 0.2946, 0.2419, 0.4], ["O", 0.8391, 0.9959, 0.5954], ["La", 0.332, 0.2668, 0.6208], ["O", 0.8702, 0.7329, 0.6204], ["O", 0.3026, 0.7215, 0.6255], ["O", 0.2163, 0.1863, 0.709], ["O", 0.1429, 0.8276, 0.4487], ["O", 0.4227, 0.49, 0.6638], ["Si", 0.1507, 0.5819, 0.626], ["La", 0.121, 0.2711, 0.3098], ["La", 0.5009, 0.0358, 0.8245], ["O", 0.9131, 0.3347, 0.3052], ["La", 0.9695, 0.2591, 0.6009], ["O", 0.4625, 0.3137, 0.4114], ["O", 0.67, 0.4589, 0.6651], ["O", 0.4853, 0.4679, 0.7721], ["O", 0.717, 0.0685, 0.3032], ["Si", 0.9374, 0.6471, 0.5958], ["O", 0.4553, 0.8375, 0.881], ["O", 0.2052, 0.6223, 0.4572], ["La", 0.1162, 0.986, 0.5234], ["O", 0.9251, 0.4876, 0.3893], ["O", 0.5671, 0.5026, 0.8883], ["O", 0.2068, 0.1314, 0.4458], ["La", 0.4064, 0.9802, 0.5914], ["O", 0.2011, 0.2937, 0.219], ["La", 0.709, 0.7974, 0.4622], ["O", 0.5246, 0.8029, 0.772], ["O", 0.7023, 0.2552, 0.236], ["La", 0.3483, 0.5594, 0.7386], ["Si", 0.7113, 0.3673, 0.6267], ["Si", 0.9961, 0.491, 0.3345], ["O", 0.7956, 0.7395, 0.3746], ["La", 0.3628, 0.6114, 0.3841], ["O", 0.1194, 0.1453, 0.8631], ["O", 0.1141, 0.5075, 0.5679], ["O", 0.1282, 0.3281, 0.7699], ["O", 0.6106, 0.8245, 0.3757], ["La", 0.5271, 0.3304, 0.5031], ["O", 0.2526, 0.3636, 0.3905], ["O", 0.7885, 0.6886, 0.8179], ["Si", 0.6779, 0.9445, 0.584], ["O", 0.4754, 0.2322, 0.8225], ["O", 0.1536, 0.5204, 0.331], ["Si", 0.7365, 0.1493, 0.4952], ["O", 0.9726, 0.1741, 0.6875], ["O", 0.127, 0.457, 0.6648], ["La", 0.1913, 0.6531, 0.8467], ["O", 0.6058, 0.7957, 0.5517], ["O", 0.3337, 0.5504, 0.838], ["La", 0.3536, 0.6149, 0.5311], ["La", 0.7745, 0.4638, 0.8558], ["O", 0.0213, 0.7184, 0.5437], ["La", 0.9463, 0.3936, 0.7419], ["O", 0.3569, 0.8471, 0.5103], ["O", 0.2337, 0.1482, 0.3464], ["La", 0.7903, 0.6486, 0.7343], ["O", 0.7055, 0.2059, 0.882], ["O", 0.1182, 0.164, 0.5869], ["O", 0.7338, 0.0294, 0.4571], ["O", 0.9415, 0.1103, 0.25], ["La", 0.9542, 0.5262, 0.4826], ["O", 0.7349, 0.8025, 0.691], ["O", 0.9313, 0.0544, 0.3469], ["La", 0.2384, 0.8521, 0.7224], ["La", 0.9166, 0.1731, 0.8502], ["O", 0.7369, 0.5161, 0.4604], ["La", 0.513, 0.2897, 0.7382], ["O", 0.3472, 0.1263, 0.5409], ["O", 0.472, 0.6208, 0.4596], ["O", 0.97, 0.439, 0.8346], ["O", 0.9953, 0.6942, 0.8801], ["O", 0.1703, 0.6262, 0.7558], ["O", 0.0195, 0.8278, 0.7331], ["O", 0.223, 0.9781, 0.6371], ["O", 0.0305, 0.6265, 0.6412], ["O", 0.5651, 0.2509, 0.6007], ["O", 0.476, 0.0506, 0.7328], ["La", 0.6143, 0.6362, 0.622], ["O", 0.2513, 0.8854, 0.8126], ["La", 0.5994, 0.7295, 0.8475], ["O", 0.6324, 0.1924, 0.4662], ["Si", 0.7451, 0.2294, 0.2932], ["O", 0.668, 0.0682, 0.5506], ["Si", 0.0823, 0.1899, 0.7351], ["La", 0.5897, 0.0359, 0.3911], ["O", 0.8084, 0.4848, 0.5795], ["O", 0.4563, 0.46, 0.5573], ["O", 0.5842, 0.9313, 0.6338], ["Si", 0.2693, 0.7954, 0.456], ["Si", 0.6758, 0.7475, 0.3393], ["H", 0.2721, 0.3286, 0.1918], ["H", 0.1143, 0.2208, 0.2034], ["H", 0.9754, 0.6053, 0.2644], ["H", 0.7541, 0.2551, 0.2058], ["H", 0.0046, 0.7082, 0.9172], ["H", 0.6807, 0.1881, 0.9182], ["H", 0.5611, 0.5009, 0.9256], ["H", 0.4616, 0.8552, 0.9178]]}, "structure_after_r2scan": {"lattice_angstrom": [[11.0, 0.0, 0.0], [-5.5, 9.526, 0.0], [0.0, 0.0, 25.735]], "sites_fractional": [["Mo", 0.1952, 0.6383, 0.0611], ["S", 0.8622, 0.3063, 0.9994], ["S", 0.8627, 0.3046, 0.1203], ["Mo", 0.3603, 0.9723, 0.0601], ["S", 0.0291, 0.6377, 0.0009], ["S", 0.0279, 0.6395, 0.1215], ["Mo", 0.1939, 0.1384, 0.0583], ["S", 0.8614, 0.8051, 0.9984], ["S", 0.8605, 0.8061, 0.1202], ["Mo", 0.3616, 0.4729, 0.0593], ["S", 0.0269, 0.1387, 0.9976], ["S", 0.0273, 0.137, 0.119], ["Mo", 0.5285, 0.807, 0.0604], ["S", 0.195, 0.4734, 0.9988], ["S", 0.1955, 0.4708, 0.1208], ["Mo", 0.5289, 0.3058, 0.059], ["S", 0.1938, 0.9706, 0.9984], ["S", 0.1938, 0.9737, 0.1203], ["Mo", 0.6951, 0.639, 0.0595], ["S", 0.3617, 0.3063, 0.9979], ["S", 0.3618, 0.3049, 0.1188], ["Mo", 0.8606, 0.9719, 0.0589], ["S", 0.5284, 0.6418, 0.9994], ["S", 0.5284, 0.639, 0.1203], ["Mo", 0.6945, 0.1384, 0.0597], ["S", 0.3596, 0.8047, 0.0005], ["S", 0.3619, 0.8068, 0.1214], ["Mo", 0.8616, 0.472, 0.0607], ["S", 0.5268, 0.1374, 0.999], ["S", 0.5278, 0.1394, 0.1202], ["Mo", 0.0277, 0.8059, 0.06], ["S", 0.6978, 0.4725, 0.999], ["S", 0.6938, 0.472, 0.1205], ["Mo", 0.0291, 0.3052, 0.0595], ["S", 0.6936, 0.9723, 0.9985], ["S", 0.696, 0.9731, 0.1207], ["O", 0.7674, 0.1646, 0.7787], ["O", 0.805, 0.9409, 0.8617], ["La", 0.0401, 0.9396, 0.3863], ["O", 0.9321, 0.9182, 0.4619], ["La", 0.6776, 0.4853, 0.3729], ["La", 0.3358, 0.3499, 0.8464], ["La", 0.6789, 0.9912, 0.7159], ["O", 0.6422, 0.2601, 0.3318], ["O", 0.3647, 0.8599, 0.4025], ["O", 0.885, 0.2985, 0.5063], ["O", 0.9591, 0.6137, 0.297], ["O", 0.7949, 0.3115, 0.6506], ["La", 0.0101, 0.9141, 0.8305], ["Si", 0.827, 0.0256, 0.2892], ["O", 0.5457, 0.5989, 0.3285], ["La", 0.9938, 0.971, 0.6603], ["O", 0.9782, 0.0589, 0.7684], ["O", 0.734, 0.8549, 0.2827], ["O", 0.7525, 0.4387, 0.7631], ["Si", 0.2874, 0.2514, 0.3975], ["O", 0.8338, 0.0033, 0.5936], ["La", 0.33, 0.2801, 0.6192], ["O", 0.8657, 0.7408, 0.6196], ["O", 0.2981, 0.7307, 0.6254], ["O", 0.2128, 0.1979, 0.7089], ["O", 0.1348, 0.8368, 0.4462], ["O", 0.4216, 0.5005, 0.663], ["Si", 0.1469, 0.5903, 0.6249], ["La", 0.1096, 0.2821, 0.3115], ["La", 0.5007, 0.0431, 0.8219], ["O", 0.9046, 0.3465, 0.3022], ["La", 0.9643, 0.2681, 0.5988], ["O", 0.455, 0.3213, 0.4084], ["O", 0.6621, 0.464, 0.6621], ["O", 0.4869, 0.4848, 0.7728], ["O", 0.7097, 0.0798, 0.2993], ["Si", 0.9335, 0.6553, 0.5946], ["O", 0.4556, 0.8465, 0.8818], ["O", 0.199, 0.6328, 0.4548], ["La", 0.1082, 0.9974, 0.5221], ["O", 0.9163, 0.5003, 0.3858], ["O", 0.5642, 0.5091, 0.8919], ["O", 0.1974, 0.1422, 0.4433], ["La", 0.4011, 0.9907, 0.5885], ["O", 0.1944, 0.2793, 0.2219], ["La", 0.7012, 0.8087, 0.4587], ["O", 0.5156, 0.814, 0.7701], ["O", 0.7022, 0.2629, 0.2304], ["La", 0.3415, 0.5655, 0.736], ["Si", 0.7056, 0.3743, 0.6235], ["Si", 0.989, 0.5034, 0.3316], ["O", 0.7903, 0.7536, 0.37], ["La", 0.3572, 0.6245, 0.3817], ["O", 0.1214, 0.1548, 0.8655], ["O", 0.1108, 0.5177, 0.5665], ["O", 0.1239, 0.3378, 0.7703], ["O", 0.603, 0.8373, 0.3717], ["La", 0.5195, 0.3406, 0.5009], ["O", 0.2475, 0.3749, 0.3878], ["O", 0.7882, 0.6936, 0.8161], ["Si", 0.6741, 0.9555, 0.5802], ["O", 0.4894, 0.2514, 0.8225], ["O", 0.1454, 0.5286, 0.3288], ["Si", 0.7363, 0.1638, 0.4914], ["O", 0.966, 0.1818, 0.688], ["O", 0.1227, 0.4638, 0.6632], ["La", 0.1846, 0.6595, 0.8435], ["O", 0.6012, 0.8063, 0.548], ["O", 0.3291, 0.5575, 0.8394], ["La", 0.3474, 0.6243, 0.5285], ["La", 0.7616, 0.4626, 0.8513], ["O", 0.0185, 0.7286, 0.5428], ["La", 0.9415, 0.4007, 0.739], ["O", 0.3507, 0.8583, 0.5079], ["O", 0.2244, 0.1577, 0.3439], ["La", 0.7873, 0.6574, 0.7312], ["O", 0.7052, 0.2084, 0.8851], ["O", 0.1134, 0.1752, 0.5861], ["O", 0.7327, 0.0455, 0.4522], ["O", 0.9303, 0.1185, 0.2439], ["La", 0.947, 0.538, 0.4806], ["O", 0.7284, 0.8123, 0.6899], ["O", 0.923, 0.0647, 0.3418], ["La", 0.2343, 0.8612, 0.7203], ["La", 0.9118, 0.177, 0.8471], ["O", 0.7288, 0.5305, 0.4578], ["La", 0.5092, 0.3003, 0.7361], ["O", 0.3399, 0.1362, 0.5377], ["O", 0.4659, 0.63, 0.4562], ["O", 0.9622, 0.4444, 0.8331], ["O", 0.9914, 0.6995, 0.8844], ["O", 0.1627, 0.6328, 0.7538], ["O", 0.0168, 0.8406, 0.7323], ["O", 0.2179, 0.9884, 0.635], ["O", 0.0255, 0.6335, 0.6405], ["O", 0.5602, 0.2594, 0.5963], ["O", 0.4699, 0.062, 0.7309], ["La", 0.6111, 0.6498, 0.6196], ["O", 0.2469, 0.8938, 0.8118], ["La", 0.5956, 0.7344, 0.8424], ["O", 0.6311, 0.2076, 0.4633], ["Si", 0.7373, 0.2401, 0.2898], ["O", 0.6681, 0.0807, 0.5467], ["Si", 0.0778, 0.1994, 0.7352], ["La", 0.5812, 0.0492, 0.3886], ["O", 0.806, 0.4934, 0.5773], ["O", 0.4506, 0.4719, 0.5556], ["O", 0.5784, 0.9418, 0.6295], ["Si", 0.2622, 0.8056, 0.4538], ["Si", 0.6682, 0.7599, 0.3355], ["H", 0.2637, 0.2669, 0.2035], ["H", 0.0999, 0.1991, 0.2144], ["H", 0.9832, 0.6244, 0.2608], ["H", 0.7651, 0.2591, 0.2051], ["H", 0.0012, 0.7194, 0.921], ["H", 0.6708, 0.1804, 0.92], ["H", 0.5678, 0.5252, 0.9287], ["H", 0.4764, 0.8759, 0.9174]]}, "definitions": "The barrier for holes is the channel's valence edge less the insulator's, and that for electrons is the insulator's conduction edge less the channel's. By our own rule, the glass's valence edge passes over one filled level for every 20 anions, which in oxides usually puts it 0.2 to 0.7 eV under the highest, and with nitrogen can put it further. Its conduction edge passes over up to as many empty levels that are spread over fewer than ten atoms.", "run_times": ["r²SCAN and HSE06 on the channel in our DFT code, 2 runs (3 to 12 atoms): 8 to 30 s each on 16 vCPUs (AMD EPYC, Intel Xeon).", "melt, quench and vibrations of the glass with PET-MAD, 6 runs (98 atoms): 1,743 to 2,119 s each on 4 vCPUs (AMD EPYC).", "r²SCAN relaxation of the glass in our DFT code, 6 runs (98 atoms): 202 to 848 s each on 16 vCPUs (AMD EPYC, Intel Xeon).", "levels of the glass in our DFT code, once with HSE06 and twice with dielectric-dependent PBE0, 6 runs (98 atoms): 207 to 514 s each on 16 vCPUs (AMD EPYC).", "melt and quench of the film with PET-MAD, 16 runs (118 atoms): 1,985 to 2,770 s each on 4 vCPUs (AMD EPYC).", "relaxation of the sheet on the film with PET-MAD and D3, 16 runs (154 atoms): 447 to 1,553 s each on 4 vCPUs (AMD EPYC).", "r²SCAN+rVV10 relaxation of the stack in our DFT code, 16 runs (154 atoms): 77 to 162 s each on 16 vCPUs (AMD EPYC, Intel Xeon)."]}